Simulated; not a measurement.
{"formula": "CuAg14Zn", "space_group": "Amm2", "property": "electric field gradients and quadrupole couplings", "method": {"name": "r²SCAN", "program": "dft", "known_error": "In our tests on 74 crystals, 83 quadrupole couplings of various elements lay typically 10% from the measured ones, and within 25% four times in five, though small ones can be far off."}, "caution": "Some of these results are doubtful; see the notes after them.", "values": {"sites": null}, "structure": {"cell": {"a": 9.378, "b": 5.783, "c": 9.894}, "sites": [["Cu", "2a", 0, 0, 0], ["Ag", "2b", 0.5, 0, 0.1611], ["Ag", "2b", 0.5, 0, 0.6611], ["Ag", "4c", 0.2482, 0, 0.8315], ["Ag", "4c", 0.2491, 0, 0.3311], ["Ag", "4d", 0, 0.2496, 0.2534], ["Ag", "4e", 0.5, 0.2501, 0.9132], ["Ag", "8f", 0.2396, 0.2491, 0.0785], ["Zn", "2a", 0, 0, 0.4999]], "relaxed_in": "r²SCAN", "starting_structure": "a calculated one from the Alexandria database"}, "ground_state": {"method": "r²SCAN", "program": "dft", "energy_above_hull_meV_per_atom": 37, "magnetic_order": "none"}, "notes_on_the_results": {"notes": ["The gradients are for atoms at rest. Vzz is the tensor's principal value of largest size, in 10²¹ V/m², and η its asymmetry. C_Q is the size of eQVzz/h, for ⁶³Cu, which has spin 3/2 and Q = −220 mb (Stone, IAEA, INDC(NDS)-0833, 2021). A site's number counts its element's sites in the structure's order. None is given as a value, since a gradient at Cu didn't settle.", "The gradient at Cu didn't settle, since its Vzz of about −1.02 changes by 0.40 on a coarser mesh of k-points.", "Vzz at other sites: Ag1 +0.60, Ag2 +0.64, Ag3 +0.25, Ag4 +0.71, Ag5 +2.09, Ag6 −0.43 (with η = 0.84, so of unsure sign), Ag7 +0.89, Zn +0.61 (with η = 0.96, so of unsure sign). Vzz at Ag1, Ag2, Ag3, Ag4, Ag5, Ag6 and Zn is unsure, since it changes much with the k-points.", "At another element's site that isn't called unsure, a coarser mesh of k-points may change the gradient by up to a quarter, or by 0.04 × 10²¹ V/m² where it is small."]}, "run_times": {"this_property": ["r²SCAN single point with electric field gradients, 2 runs (16 atoms): 40 s (384 k-points) and 94 s (847 k-points) on 16 vCPUs (Intel Xeon)."]}}